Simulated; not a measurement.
{"formula": "AgCd2AlS4", "space_group": "I-42m", "property": "spin–orbit splittings at the band edges", "method": {"name": "r²SCAN with spin–orbit coupling", "program": "dft", "known_error": "In our tests on 11 semiconductors with no atom heavier than tellurium, r²SCAN's split-off energies were typically 5% under the measured ones (in Carrier and Wei, arXiv:cond-mat/0403409), while its gaps are usually too narrow, and its spin splittings have had only one test against measurement (Sakano et al., arXiv:1205.3005)."}, "notes": ["The bands, and so the gap, were made self-consistent with spin–orbit coupling, with no atom moved.", "Coordinates of k are in the reciprocal axes of the conventional cell.", "The remaining notes are on the crystal's structure and ground state.", "r²SCAN puts Cu's and Ag's filled d levels too high, so such a compound's gap is typically 0.6 to 1.1 eV too narrow, and can close."], "structure": {"cell": {"a": 5.821, "c": 10.988}, "sites": [["Ag", "2a", 0, 0, 0], ["Cd", "4d", 0, 0.5, 0.25], ["Al", "2b", 0, 0, 0.5], ["S", "8i", 0.227, 0.227, 0.3843]], "relaxed_in": "r²SCAN", "starting_structure": "a calculated one, made by putting other elements into a structure from the Materials Project or the Crystallography Open Database and relaxing it with the learned potential PET-OMat"}, "values": {"r²SCAN_gap_without_the_coupling_eV": 1.8, "r²SCAN_gap_with_the_coupling_eV": 1.79, "valence_top_at": "near k = (0.54, 0, 0.01)", "conduction_bottom_at": "Γ", "valence_spin_splitting_meV": 3, "conduction_spin_splitting_meV": 0, "conduction_spin_splitting_coefficient_α_eV_Å": "under 0.05"}, "ground_state": {"method": "r²SCAN", "program": "dft", "energy_above_hull_meV_per_atom": 0, "magnetic_order": "none"}, "notes_on_the_results": {"notes": ["Without the coupling, neither edge is a threefold level that lies clear of the other bands, so no split-off energy is given.", "Spins at the valence edge: the band's two branches lie 2.8 meV apart. The edge is a valley away from the k-points at which time reversal makes them meet, so it has no Rashba coefficient. Of such points the band comes nearest to the edge at Γ, 55 meV lower, near which its branches part by 2αk, with α of 0.07 eV Å across [0 0 1] and next to nothing along it.", "Spins at the conduction edge: the band's two branches lie within 1 meV of each other. Near Γ they have no splitting that is linear in k, or one with a coefficient under 0.05 eV Å."]}, "run_times": {"this_property": ["r²SCAN+SOC single point with band energies (8 atoms, 75 k-points, with a search for the band edges): 39 s on 16 vCPUs (AMD EPYC)."]}}